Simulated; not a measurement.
{"formula": "CrNiPdPt", "space_group": "I-4m2", "property": "Bader charges", "method": {"name": "r²SCAN, with Bader's analysis of the density", "program": "our DFT code", "known_error": "In our tests on over 100 crystals, our DFT code's and VASP's mean charges of an element differed by 0.01 e in the median, and by about 0.3 e at most, in perchlorates, where our DFT code's match a calculation with all the electrons."}, "notes": ["A Bader charge is not an oxidation state: in a salt it's usually smaller, and in an alloy it also counts how the atoms share the space.", "Our own script averages the atoms' charges, and gives any maximum of the density on a bond between two like atoms of a non-metal or metalloid to those atoms.", "Electrons between the atoms, as in an electride, count as an atom's unless the density has a maximum there.", "The values leave out spin–orbit coupling.", "The remaining notes are on the crystal's structure and ground state.", "r²SCAN puts the magnetic metals Cr, Fe and Co too low in energy beside many of their compounds, so one that has been made can seem unstable, most of all where that element is among its competing phases.", "r²SCAN can give a metal moments that are too large, or that the real one lacks, and can choose the wrong order."], "values": {"mean_charges_e": {"Cr": 1.06, "Ni": 0.16, "Pd": -0.38, "Pt": -0.84}, "mean_basin_volumes_Å3": {"Cr": 9.8, "Ni": 11.2, "Pd": 15.3, "Pt": 18.2}}, "structure": {"cell": {"a": 3.849, "c": 7.368}, "sites": [["Cr", "2a", 0, 0, 0], ["Ni", "2b", 0, 0, 0.5], ["Pd", "2c", 0, 0.5, 0.25], ["Pt", "2d", 0, 0.5, 0.75]], "relaxed_in": "r²SCAN", "starting_structure": "a calculated one from the Alexandria database"}, "ground_state": {"method": "r²SCAN", "program": "our DFT code", "energy_above_hull_meV_per_atom": 60, "magnetic_order": "antiferromagnetic"}, "run_times": {"this_property": ["Our DFT code, r²SCAN single point with Bader charges (8 atoms, 810 k-points, spin-polarised): 77 s on 16 vCPUs (AMD EPYC)."]}}